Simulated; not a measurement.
{"formula": "UAu2", "space_group": "P6/mmm", "property": "magnetic ground state among collinear orders", "method": {"name": "r²SCAN", "program": "dft", "known_error": "On compounds of Ce, Yb and the actinides in our tests, it told rightly whether a magnet has a net moment or is an antiferromagnet in 29 of 41, and gave moments to 30 of 43 that have no magnetic order."}, "notes": ["The moments are spins alone, and a site's is that within a sphere whose radius is about 0.4 of its atom's shortest bond.", "The values with spin–orbit coupling rest on a further run, with no atom moved and the spins started along c. All the others leave it out.", "A measured crystal that otherwise matches it is reported with a distortion to a lower symmetry, which the calculated one lacks.", "A partly filled 5f shell has several states in r²SCAN, and a calculation can end in one that is up to 0.1 eV per atom above the lowest, with another gap and another ranking of the magnetic orders. In our tests, r²SCAN's volumes for metals with moments on uranium ran from 4% too small to 7% too large.", "The moments on uranium are the spins alone, without the orbital moment, which opposes the spin and is usually as large or larger. The real moments on uranium, and their order, may be quite different, and in many such metals they vanish.", "The fillings of the 5f orbitals in these states weren't compared, so some of the difference between them may not be a coupling of the spins.", "DFT can miss strong correlation in the 5f bands of uranium, so the real states at the Fermi level may be quite different.", "r²SCAN can give a metal moments that are too large, or that the real one lacks, and can choose the wrong order."], "caution": "Some of these results are doubtful; see the notes after them.", "structure": {"cell": {"a": 4.794, "c": 3.152}, "sites": [["U", "1a", 0, 0, 0], ["Au", "2d", "1/3", "2/3", 0.5]], "relaxed_in": "r²SCAN", "starting_structure": "a calculated one from the Materials Project"}, "values": {"magnetic_order": "antiferromagnetic", "kind_of_order_is_decided_in_this_method": true, "net_moment_μB_per_formula_unit": 0.0, "site_moments_μB": {"U": [2.39, -2.39]}, "with_spin_orbit": {"sizes_of_spin_moments_μB": {"U": 2.21}}, "without_it_on_the_same_k_points": {"sizes_of_spin_moments_μB": {"U": 2.39}}, "list_of_orders": [{"order": "the ground state's order (spins opposed in none of the U–U pairs at 3.23 Å and 2/3 at 4.77 Å)", "energy_meV_per_magnetic_atom": -57}, {"order": "parallel spins", "energy_meV_per_magnetic_atom": 0}, {"order": "spins opposed in half of the U–U pairs at 3.23 Å and 2/3 at 4.77 Å", "energy_meV_per_magnetic_atom": 4.4}, {"order": "spins opposed in all of the U–U pairs at 3.23 Å and 2/3 at 4.77 Å", "energy_meV_per_magnetic_atom": 30}]}, "ground_state": {"method": "r²SCAN", "program": "dft", "energy_above_hull_meV_per_atom": 0}, "notes_on_the_results": {"notes": ["By their coarse meshes of k-points, the list's energies can be several meV off.", "Spins are parallel out to 3.15 Å, and opposed in 2/3 of the U–U pairs at 4.79 Å and in 2/3 at 5.74 Å. The spins form alternating (100) layers, 4.2 Å apart.", "This is the lowest state found from seven collinear starts. The list's distances and energies, per U, are from rougher runs with fewer k-points, on the structure relaxed from parallel spins. With the two compared states relaxed and with the full k-points, this state lies 66 meV per U below parallel spins. The list leaves out further states, from +46 up.", "In its magnetic order, a distortion strains the crystal by up to 0.3%, which is averaged out in the structure that is given."]}}